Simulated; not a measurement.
{"formula": "Li2MgMnF6", "space_group": "R3", "property": "electric field gradients and quadrupole couplings", "method": {"name": "r²SCAN+U (U = 1.7 eV on Mn)", "program": "dft", "known_error": "In our tests on 74 crystals, none a known magnet or with a U, 83 quadrupole couplings lay typically 10% from the measured ones, but small ones can be far off, and in four salts with nearly degenerate d orbitals Fe's Mössbauer splittings were mostly 1.6 to 3 times too large."}, "notes": ["The gradients are for atoms at rest. Vzz is the tensor's principal value of largest size. A coupling is the size of eQVzz/h, for the isotope's tabulated quadrupole moment Q (Stone, IAEA, INDC(NDS)-0833, 2021). A site's number counts its element's sites in the structure's order.", "The gradients are those of the magnetic state, whose order, uneven filling of the orbitals or slight distortion can give a site a gradient or an asymmetry that the structure's symmetry forbids. Where it makes a site's atoms differ, the largest is given. An NQR line leaves out the hyperfine field of that order, which would split it.", "The remaining notes are on the crystal's structure and ground state.", "In our tests on five chlorides and bromides, the gap in r²SCAN with a U was up to 1.5 eV too narrow. We have tested no fluoride, whose gap may be several eV too narrow.", "r²SCAN+U can choose the wrong magnetic order, or give one to a crystal that really has none."], "caution": "The crystal's structure or ground state is in some doubt; see the notes after the results.", "values": {"sites": {"Li1": {"Vzz_1e21_V_per_m2": 0.067, "asymmetry": 0.0, "isotope": "7Li", "quadrupole_coupling_size_MHz": 0.065, "highest_NQR_line_MHz": 0.032}, "Li2": {"Vzz_1e21_V_per_m2": 0.053, "asymmetry": 0.0, "isotope": "7Li", "quadrupole_coupling_size_MHz": 0.051, "highest_NQR_line_MHz": 0.026}, "Mg": {"Vzz_1e21_V_per_m2": 0.19, "asymmetry": 0.0, "isotope": "25Mg", "quadrupole_coupling_size_MHz": 0.913, "highest_NQR_line_MHz": 0.274}, "Mn": {"Vzz_1e21_V_per_m2": 1.11, "asymmetry": 0.0, "Vzz_axis": "along c", "isotope": "55Mn", "quadrupole_coupling_size_MHz": 8.86, "highest_NQR_line_MHz": 2.66}, "F1": {"Vzz_1e21_V_per_m2": 3.85, "asymmetry": 0.44}, "F2": {"Vzz_1e21_V_per_m2": 3.65, "asymmetry": 0.63}}}, "structure": {"cell": {"a": 5.105, "c": 13.91}, "sites": [["Li", "3a", 0, 0, 0], ["Li", "3a", 0, 0, 0.4947], ["Mg", "3a", 0, 0, 0.703], ["Mn", "3a", 0, 0, 0.2083], ["F", "9b", 0.0155, 0.307, 0.6093], ["F", "9b", 0.0187, 0.6717, 0.7716]], "relaxed_in": "r²SCAN+U (U = 1.7 eV on Mn)", "starting_structure": "a calculated one from the Alexandria database"}, "ground_state": {"method": "r²SCAN+U", "program": "dft", "energy_above_hull_meV_per_atom": 19, "magnetic_order": "ferromagnetic", "kind_of_order_is_decided_in_this_method": false}, "notes_on_the_results": {"notes": ["By Löwdin's projections, Mn's d orbitals hold 5.20 electrons, and dxy + dx²−y² − (dxz + dyz)/2 − dz² is 0.00, with z along the axis of Vzz. These counts move charge from anions to cations, so they compare only between sites with like neighbours, and to about 0.03 electron. A positive imbalance makes Vzz more positive, but uneven p orbitals, which aren't counted, often outweigh it.", "The remaining notes are on the crystal's structure and ground state.", "The magnetic order is undecided, since the lowest states are too close to rank with confidence.", "The gap depends on the order: in r²SCAN+U and on the same k-points, another state, with opposed spins and no net moment, has a gap that is 0.31 eV wider."]}, "run_times": {"this_property": ["r²SCAN+U single point with electric field gradients (10 atoms, 8×8×8 k-mesh, spin-polarised): 20 s on 16 vCPUs (Intel Xeon).", "r²SCAN+U single point (10 atoms, 8×8×8 k-mesh, spin-polarised): 11 s on 16 vCPUs (AMD EPYC).", "Together these used 8.3 vCPU-minutes."]}}